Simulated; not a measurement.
{"step": "CCHCHCCHCC* → CCHCHC* + CHCC*", "face": "Mo(110)", "about": "Part of a network of reactions for the thermal atomic layer deposition of Mo on itself. The slab was cut from the crystal at rev-vdW-DF2's lattice (a = 3.149 Å), and is 6.7 Å thick, with its lowest 50% of atoms held. In rev-vdW-DF2's tests of this slab with Cl, CO and an adatom, a finer k-mesh than the energies' moved an energy of adsorption by up to 0.03 eV (1.5%), a wider cell (where the site was the same) by 0.02 eV (0.8%), and more held layers by 0.02 eV (0.9%), where the percentages are of those energies' mean size. ", "method": "Plane-wave PAW DFT in our DFT code. rev-vdW-DF2 made the structures and vibrations, from starts that learned potentials proposed, and r²SCAN+rVV10, optB88-vdW and RPBE are single points on those structures. optB88-vdW is close kin to rev-vdW-DF2, so their agreement shows little, and RPBE has no dispersion, so it binds large fragments too weakly. A star marks what is adsorbed. Each fragment is alone in its cell on a clean face, where a film that grows is crowded and rough. Energies are electronic, with no zero-point energy unless they say so. The slab is Mo64, with its lowest 32 atoms held, in a cell of 1.12 nm² by 22.5 Å, with a dipole correction. Its k-mesh is 2×2 shifted for structures and 3×3 for energies, which are extrapolated from a Gaussian smearing of 0.2 eV. Each energy had a search for lower electronic states. rev-vdW-DF2's also tested for a magnet, and the other methods have spin only where it found one. Wavenumbers are with the slab held still, so by the reduced mass the stretch of a bond to one of its atoms is too low, by up to about half where that atom is much the lighter. Reactants and products are each at their lowest found, and apart, from runs that aren't among those timed here. Atoms count as bonded within 1.22 times the sum of their covalent radii plus 0.1 Å, and hollows of different stacking aren't told apart.", "search": "The learned potential PET-MAD began 18 scans and 40 guesses with the bonds half made, and refined the lowest, which it also tried at 24 other places. Another learned potential climbed from 32 copies of the lowest tops. DFT tried 2 of the lowest paths, and a lower one may exist. Moves between sites and conformers are taken to be faster than the step. One calculator jumped between all these structures, which is the likely cause of any warning on its trajectory's energy.", "known_errors": ["Against 15 barriers of small molecules on Ru, Rh, Ir and NiAl, derived from measurements (three are those of functionals that match molecular beams, one of them RPBE), the mean absolute error was 0.41 eV (46% of the mean size) in rev-vdW-DF2, 0.50 (55%) in r²SCAN+rVV10, 0.35 (39%) in optB88-vdW and 0.16 (18%) in RPBE. On average rev-vdW-DF2 put the 7 from the gas 0.56 eV (77%) too low, the 5 splittings on the surface 0.29 eV (31%) too low and the 3 recombinations 0.28 eV (22%) too high. In rev-vdW-DF2, 29 differences between them of over 0.2 eV (0.87 on average) were 58% off, and 86% had the right sign. So rev-vdW-DF2 missed our pass mark (0.2 eV and 25%, with differences under 50% off and 85% right in sign). RPBE met it. Trends between faces are barely tested. No measured case had a halogen, a precursor or a large ligand, or was on Mo or a silicide.", "A random 162 steps were searched again on PET-MAD alone, about three times as hard and from another seed. In rev-vdW-DF2 its top was over 0.1 eV lower (about 14% of a typical barrier) in 24, and that much higher in 11. Only 10 of the lower ones were converged saddles that lead to the products, and those were at most 0.5 eV lower.", "As a test of the program alone, VASP made r²SCAN+rVV10 single points on the same structures for 1099 steps of smaller fragments without spin. Its barriers differed from our DFT code's by a mean 0.004 eV (0.6% of their mean size), and by at most 0.03."], "outcome": "The top is a saddle that was converged on DFT's forces, with a negative curvature along its mode. DFT relaxations from its two sides gave the structures before and after it. Those could stop at 0.05 eV/Å, so either may be a shelf and no true minimum.", "top_above_the_reactants_eV": {"rev-vdW-DF2": 1.08, "r²SCAN+rVV10": 1.11, "optB88-vdW": 1.17, "RPBE": 1.15, "range": "0.09 eV, 8% of their mean size (0.09 eV without RPBE)"}, "reaction_energy_eV": {"rev-vdW-DF2": -0.13, "r²SCAN+rVV10": -0.2, "optB88-vdW": -0.09, "RPBE": -0.13, "range": "0.11 eV, 80% of their mean size (0.11 eV without RPBE)", "signs": "agree"}, "rates": {"about": "By transition-state theory, at kT/h over the highest in free energy of the top and the two sides, with no tunnelling, diffusion or count of equivalent paths. Where two fragments meet, a constant is per site, and is to be multiplied by both coverages. The adsorbate's atoms vibrate harmonically on a rigid slab, with imaginary modes and those under 50 cm⁻¹ raised to that, which understates the entropy of what is loosely bound.", "°C": [200, 300, 400], "forward": {"rev-vdW-DF2_zero_point_change_to_the_top_eV": -0.12, "rev-vdW-DF2_prefactor_over_the_top_at_300_°C_per_s": "1.2e+13", "log10_rate_constant_per_s": {"rev-vdW-DF2": [2.8, 4.7, 6.0], "r²SCAN+rVV10": [2.4, 4.4, 5.7], "optB88-vdW": [1.8, 3.9, 5.3], "RPBE": [2.1, 4.1, 5.5], "range": [1.0, 0.8, 0.7], "range_without_RPBE": [1.0, 0.8, 0.7]}}, "backward": {"rev-vdW-DF2_zero_point_change_to_the_top_eV": -0.01, "rev-vdW-DF2_prefactor_over_the_top_at_300_°C_per_s": "7.2e+12", "log10_rate_constant_per_s": {"rev-vdW-DF2": [0.0, 2.3, 3.9], "r²SCAN+rVV10": [-1.0, 1.4, 3.2], "optB88-vdW": [-0.4, 1.9, 3.6], "RPBE": [-0.7, 1.7, 3.4], "range": [1.0, 0.9, 0.7], "range_without_RPBE": [1.0, 0.9, 0.7]}}}, "in_rev-vdW-DF2": {"apart": {"CCHCHCCHCC*": "C to 3 Mo (×4); C to 1 Mo (×3)", "CCHCHC*": "C to 3 Mo (×2); C to 2 Mo; C to 1 Mo", "CHCC*": "C to 3 Mo (×3)"}, "along_the_path": {"before": {"eV_against_the_top_on_the_structures_mesh": -0.64, "parting_C3–C5_Å": 1.48, "bonded": "C to 3 Mo (×5); C to 2 Mo; C to 1 Mo"}, "top": {"eV_against_the_top_on_the_structures_mesh": 0.0, "parting_C3–C5_Å": 2.06, "bonded": "C to 3 Mo (×5); C to 1 Mo (×2)"}, "after": {"eV_against_the_top_on_the_structures_mesh": -0.72, "parting_C3–C5_Å": 2.94, "bonded": "C to 3 Mo (×5); C to 1 Mo (×2)"}}, "at_the_top": {"bonds_to_the_slab_Å": {"C1–Mo(s)": [2.07, 2.17, 2.21], "C2–Mo(s)": [2.18, 2.21, 2.37], "C3–Mo(s)": [2.27, 2.35, 2.4], "C5–Mo(s)": [2.12, 2.13, 2.19], "C6–Mo(s)": [2.62], "C8–Mo(s)": [2.35], "C10–Mo(s)": [2.04, 2.19, 2.29]}, "own_bonds_Å": {"C1–C2": 1.41, "C2–C3": 1.45, "C5–C6": 1.44, "C6–C8": 1.45, "C8–C10": 1.42}, "bader_charge_e": -3.26, "bader_charges_e": {"C1": -0.72, "C2": -0.52, "C3": -0.39, "C5": -0.74, "C6": -0.11, "C8": -0.12, "C10": -0.85}, "work_function_eV": {"clean": 4.84, "with_it": 4.51}, "d_band_centre_of_the_bonded_atoms_when_clean_eV": -0.21, "largest_move_of_a_slab_atom_Å": 0.23, "wavenumbers_cm-1": "209i 170 212 249 287 308 340 381 399 420 449 466 485 494 557 720 760 766 837 894 995 1025 1128 1183 1234 1283 1338 3000 3024 3032", "structure_Å": "C1 0.00 0.00 1.39; C2 1.33 0.46 1.53; C3 2.58 -0.25 1.72; H4 2.86 -0.60 2.72; C5 4.46 0.52 1.38; C6 5.55 0.17 2.25; H7 5.94 0.88 2.99; C8 6.02 -1.19 2.31; H9 6.75 -1.45 3.09; C10 5.50 -2.15 1.40; Mo(s) 1.33 -1.13 0.04; Mo(s) 0.25 1.68 0.04; Mo(s) -1.42 -0.89 0.17; Mo(s) 2.95 1.57 0.20; Mo(s) 4.00 -1.07 0.04; Mo(s) 5.71 1.57 0.04; Mo(s) 6.82 -0.94 0.12; Mo(s) 4.87 -3.58 0.09"}}, "run_times": ["a search for a fragment's poses with the learned potential PET-MAD (74 atoms): 142 s on 16 vCPUs (AMD EPYC).", "a search for a step's saddles with the learned potential PET-MAD (74 atoms): 482 s on 16 vCPUs (AMD EPYC).", "rev-vdW-DF2 search for a saddle and its ends in our DFT code, with the learned potential PET-MAD choosing the steps (74 atoms): 562 s on 16 vCPUs (AMD EPYC).", "rev-vdW-DF2 relaxation of a slab in our DFT code (64 atoms): 29 s on 16 vCPUs (AMD EPYC).", "rev-vdW-DF2 single point on a slab in our DFT code, with a search for lower electronic states, 3 runs (64 to 74 atoms): 19 to 362 s each on 16 vCPUs (AMD EPYC).", "r²SCAN+rVV10 single point on a slab in our DFT code, with a search for lower electronic states, 2 runs (64 to 74 atoms): 123 to 167 s each on 16 vCPUs (AMD EPYC).", "optB88-vdW single point on a slab in our DFT code, with a search for lower electronic states, 2 runs (64 to 74 atoms): 37 to 77 s each on 16 vCPUs (AMD EPYC).", "RPBE single point on a slab in our DFT code, with a search for lower electronic states, 2 runs (64 to 74 atoms): 32 to 72 s each on 16 vCPUs (AMD EPYC).", "searches for saddles and their ends with a learned potential, and not DFT (74 atoms): 17 s on one shared H100.", "rev-vdW-DF2 force constants of an adsorbate by finite differences in our DFT code, 2 runs (74 atoms): 464 to 498 s each on 16 vCPUs (AMD EPYC)."]}